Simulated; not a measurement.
{"formula": "Ti2MnNiRh2Al2", "space_group": "P-4m2", "property": "optical response and colour of a metal", "method": {"name": "r²SCAN", "program": "dft", "known_error": "In our tests on 21 metals, its reflectance near 633 nm missed the measured one by 4 percentage points in the median, but by 19 to 28 in copper, TiN and AuAl₂, and in an earlier test by 38 in VN."}, "notes": ["The spectrum is that of independent particles, without local fields or spin–orbit coupling. The free electrons' damping isn't calculated, but taken as 0.1 eV. The transitions between bands are smeared by 0.1 eV, and their lifetimes, which would smooth peaks and dips, are left out.", "A reflectance is a flat surface's at normal incidence, and the colour is that of its mirror reflection in daylight. They and ε are means over polarisations. The film is free-standing and has that mean ε, and the sunlight is AM1.5G. The sphere is far smaller than the wavelength, and a value for a range is a mean over photon energy.", "These are the figures of the magnetic order that is given, and can change much with that order. The plasma energy and colour can be far off if the moments are false.", "The lowest plasmon is taken as the first energy at which ε₁ rises through zero with an ε₂ under 2, or under 5 if that zero is sharp. The strongest peak of energy loss can lie far higher. Over 8 eV ε₁ often grazes zero, so the plasmon can be many eV wide, and another zero could have counted. Its energy hasn't been tested against measurement."], "caution": "The crystal's structure or ground state is in some doubt; see the notes after the results.", "structure": {"cell": {"a": 4.195, "c": 6.02}, "sites": [["Ti", "2g", 0, 0.5, 0.2412], ["Mn", "1a", 0, 0, 0], ["Ni", "1c", 0.5, 0.5, 0.5], ["Rh", "1b", 0.5, 0.5, 0], ["Rh", "1d", 0, 0, 0.5], ["Al", "2g", 0, 0.5, 0.7517]], "relaxed_in": "r²SCAN", "starting_structure": "a calculated one from the Open Quantum Materials Database"}, "values": {"unscreened_plasma_energy_of_free_electrons_eV": 3.19, "least_unscreened_plasma_energy_over_polarisations_eV": 3.02, "polarisation_of_plasmon_and_onset": "along c", "lowest_plasmon_eV": 17.6, "interband_onset_eV": null, "reflectance_percent": {"450 nm": 54, "550 nm": 53, "633 nm": 52, "650 nm": 51}, "permittivity_at_633_nm": {"ε1": 15, "ε2": 24}, "interband_ε2": {"0.5 eV": 30, "0.75 eV": 28, "1 eV": 20, "1.25 eV": 19, "1.5 eV": 21, "2 eV": 24, "3 eV": 23, "5 eV": 9.5}, "colour_CIELAB": {"L*": 78, "a*": 0, "b*": -1, "C*": 1}, "sunlight_absorbed_by_an_opaque_piece_percent": 48, "daylight_through_a_10_nm_film_percent": 17, "width_of_hyperbolic_range_eV": 0.0, "absorption_of_a_small_sphere_in_water_um2_per_um3": {"400 to 700 nm": 8.7, "700 to 1350 nm": 4.0}, "mean_interband_ε2_from_800_to_2500_nm": 24}, "ground_state": {"method": "r²SCAN", "program": "dft", "energy_above_hull_meV_per_atom": 0, "magnetic_order": "ferrimagnetic", "kind_of_order_is_decided_in_this_method": false}, "notes_on_the_results": {"notes": ["The free electrons' plasma energy is 3.19 eV (3.0 across c and 3.5 along c). The plasmon is given for light polarised along c, where the crystal conducts best. That polarisation's ε₁ first rises through zero at 0.46 eV, but with an ε₂ of 45 that is too damped to count as a plasmon. The lowest zero that is sharp, or has little loss, is the plasmon at 17.60 eV.", "Up to 8 eV, the mean ε₂ of the transitions between bands has local peaks of 37 at 0.6 eV and 25 at 2.2 eV. For light polarised along c, the ε₂ of the transitions between bands is already over 1 at 0.3 eV, the lowest energy that is looked at, so no onset is given. A clear window, in which it stays under 1 just above the plasmon, is looked for only where the plasmon lies under 5 eV.", "The absorption of a small sphere of it in water has no strong, clear peak between 0.5 and 5 eV, but rises to 56 μm² per μm³ by 5 eV. The sphere's plasmon needs ε₁ near −3.5 and a small ε₂.", "From 0.63 eV to 0.97 eV, ε₁ is negative for one polarisation and positive for another, and that is the widest of several such stretches. But to count as hyperbolic it has to be larger in size than ε₂ in both, and no such range is 0.05 eV wide. Within that stretch it comes nearest at 0.76 eV, where ε is 9.4 + 26i across c and −11 + 37i along c.", "The remaining notes are on the crystal's structure and ground state.", "DFT often gives a metal weak moments that the real one lacks, so this one's may not be real."]}, "run_times": {"this_property": ["r²SCAN single point with independent-particle optics (8 atoms, 810 k-points, 64 empty bands, k·p interpolation between the k-points, spin-polarised): 22 min on 4 vCPUs (AMD EPYC)."]}}